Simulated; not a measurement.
{"formula": "CaSeO4", "space_group": "I4_1/a", "property": "point defect", "of": {"defect": "La on Ca's site"}, "method": {"name": "HSE06 supercell at one k-point, with the atoms held where r²SCAN left them after a search in PBEsol, and corrected for its size", "program": "VASP 6.6.1, with our DFT code for the band gap and the permittivities, and pydefect 0.10.1 for the correction"}, "notes": ["Charges from +1 to −1 were calculated, in a supercell of 60 atoms whose images lie 9.9 Å apart. There, at one mean-value k-point, away from Γ, VASP relaxed eleven defect structures with PBEsol, and then, with r²SCAN, the best at each charge that the defect held. A relaxation stops, often at its first step in the second functional, once it is predicted to gain under 4 meV more in the first or 8 meV in the second, and that gain is counted. One that runs out of steps may have up to 50 meV left. The size correction (after Kumagai and Oba) uses a static permittivity of 8.7 to 10.1 by axis.", "Where La has a partly filled d or f shell, its levels are less sure, since its structures and spins come from semilocal functionals, and a hybrid too can misplace such a shell.", "This La has its usual valence at a charge of +1, so at −1 the last electrons may be trapped on the host's atoms beside it. Only the nearest neighbours are listed, so longer bonds may be left out.", "The remaining notes are on the crystal's structure and ground state.", "The gap in r²SCAN is typically 20 to 30% too narrow, by our tests."], "caution": "Some of these results are doubtful; see the notes after them.", "structure": {"origin_choice": 2, "cell": {"a": 5.055, "c": 11.631}, "sites": [["Ca", "4a", 0, 0.25, 0.125], ["Se", "4b", 0, 0.25, 0.625], ["O", "16f", 0.1319, 0.009, 0.7014]], "relaxed_in": "r²SCAN", "starting_structure": "a calculated one from the Materials Project"}, "values": {"host_band_gap_eV": 5.78, "stable_charges": [1, -1], "transition_levels": [{"charges": "+1/-1", "above_valence_band_eV": 4.39, "below_conduction_band_eV": 1.39}]}, "ground_state": {"method": "r²SCAN", "program": "our DFT code", "energy_above_hull_meV_per_atom": 0, "magnetic_order": "none"}, "notes_on_the_results": {"notes": ["VASP then ran HSE06 on three of the defect's structures and on the perfect cell, with the atoms held. Those are the states that were stable in r²SCAN or might become so, with any other spin that lay lowest in PBEsol but that neither of the two could hold, and the hybrid hasn't tested any other charge. The valence-band top is the perfect cell's highest level, moved by r²SCAN's step from its k-point to the true top, and the gap of 5.8 eV is HSE06's by our DFT code.", "As the Fermi level rises through the gap, the defect's charge goes from +1 to −1. (+1/−1) lies 4.39 eV above the valence-band top and 1.39 eV below the conduction-band bottom. It takes more than one electron at once (negative U), and there the charge 0 lies 0.35 eV higher.", "Counting from the valence-band top, the study from r²SCAN's energies, in the same gap, has (+1/0) at 3.98 eV; (0/−1) unsettled at 4.48 eV. That study's energy at a charge of 0 isn't plain r²SCAN's, whose self-interaction tends to spread a carrier. The trapped electron's energy is taken from its orbital, as calculated in the same structure without that carrier. Not all of that study's levels are settled.", "At a charge of +1, it has 8 O at 2.48 to 2.51 Å, where Ca had 8 O at 2.44 to 2.50 Å. At a charge of −1, it has 8 O at 2.02 to 2.61 Å, where Ca had 8 O at 2.44 to 2.50 Å, and 2 O atoms have moved 0.6 to 0.7 Å off their sites.", "At a charge of −1, HSE06 leaves a force of 0.9 eV/Å, net of any in the perfect cell, on an atom, so that state might gain up to some tenths of an eV by relaxing. With self-interaction taken out, the study in r²SCAN traps an electron 1.80 eV from the conduction-band bottom, at a charge of 0. Methods can differ by half an eV or more on such a carrier, even on one structure.", "HSE06 often makes so wide a gap too narrow, by a few tenths of an eV or, in the widest, by over 2 eV, so levels may lie further from one edge or both than is given, and one just inside the true gap may be missed.", "Another form of this crystal is 1 meV per atom lower, so this one may be unstable to a distortion that this supercell can't hold."], "on_the_method": {"known_error": "Twenty donors' levels were 0.13 eV from measured ones on average, but the eight deeper than 0.1 eV were 0.3 off and the worst 1.2."}}, "run_times": {"this_property": ["Our DFT code, r²SCAN single point (12 atoms, 75 k-points): 6 s on 4 vCPUs (AMD EPYC).", "Our DFT code, HSE06 single point with band energies (12 atoms, 32 k-points, bands at 1 k-point): 21 s on 16 vCPUs (AMD EPYC).", "Our DFT code, r²SCAN single point with band energies (12 atoms, 128 k-points, bands at 4 k-points): 9 s on 4 vCPUs (AMD EPYC).", "Our DFT code, r²SCAN DFPT Γ-point phonons, permittivity and Born charges with their ground state (12 atoms, 75 k-points, further k-points of its own for the field's response): 24 s on 16 vCPUs (Intel Xeon).", "pydefect, finite-size charge corrections, 18 runs: 2 to 3 s each on 4 vCPUs, summing to 39 s.", "Its runs, timed or not, include those on the perfect crystal, and the semilocal search for the defect's structures."]}}